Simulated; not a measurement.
{"formula": "Lu2Ru2O7", "space_group": "Fd-3m", "property": "magnetic ground state among collinear orders", "method": {"name": "r²SCAN", "program": "dft", "known_error": "On insulators without a U in our tests, it told rightly whether a magnet has a net moment or is an antiferromagnet in 124 of 135, missed measured ordered moments by 0.4 μB on average, and gave an order to 9 of 22 that really have none."}, "notes": ["The moments are spins alone, and a site's is that within a sphere whose radius is about 0.4 of its atom's shortest bond. That holds only a third to three quarters of a 4d or 5d ion's spin.", "A label such as O2 counts that element's sites, in the structure's order."], "caution": "Some of these results are doubtful; see the notes after them.", "structure": {"origin_choice": 2, "cell": {"a": 10.051}, "sites": [["Lu", "16c", 0, 0, 0], ["Ru", "16d", 0.5, 0.5, 0.5], ["O", "8a", 0.125, 0.125, 0.125], ["O", "48f", 0.4111, 0.125, 0.125]], "relaxed_in": "r²SCAN", "starting_structure": "a calculated one from the Materials Project"}, "values": {"magnetic_order": "antiferromagnetic", "kind_of_order_is_decided_in_this_method": false, "net_moment_μB_per_formula_unit": 0.0, "site_moments_μB": {"Ru": [1.18, -1.18], "O2": [0.08, -0.08, 0.0]}, "list_of_orders": [{"order": "spins opposed in 2/3 of the Ru–Ru pairs at 3.56 Å and 2/3 at 6.16 Å", "energy_meV_per_magnetic_atom": -64}, {"order": "the ground state's order (spins opposed in 2/3 of the Ru–Ru pairs at 3.56 Å and 1/3 at 6.16 Å)", "energy_meV_per_magnetic_atom": -63}, {"order": "spins opposed in half of the Ru–Ru pairs at 3.56 Å and half at 6.16 Å", "energy_meV_per_magnetic_atom": -48}, {"order": "spins opposed in 1/3 of the Ru–Ru pairs at 3.56 Å and 2/3 at 6.16 Å", "energy_meV_per_magnetic_atom": -33}, {"order": "parallel spins", "energy_meV_per_magnetic_atom": 0}]}, "ground_state": {"method": "r²SCAN", "program": "dft", "energy_above_hull_meV_per_atom": 0}, "notes_on_the_results": {"notes": ["By their coarse meshes of k-points, the list's energies can be several meV off.", "The magnetic order is undecided, since the states that were compared may fill their orbitals differently. The values are for the one that ends lowest. Spins are opposed in 2/3 of the Ru–Ru pairs at 3.55 Å.", "This is the lowest state found from six collinear starts. The list's distances and energies, per Ru, are from rougher runs with fewer k-points, on the structure relaxed from parallel spins. With the two compared states relaxed and with the full k-points, this state lies 68 meV per Ru below parallel spins. The order that is lowest in the list has no final run to set against this one, so the pattern of the opposed spins is in doubt. The list leaves out the state without moments, which lies at +411.", "This order drops a symmetry axis through the Ru ions, whose partly filled d level can then take a filling of its orbitals that parallel spins may have missed. So its difference from parallel spins may not be a coupling of the spins, and the order is in doubt.", "In its magnetic order, a distortion shifts atoms by up to 0.02 Å, which is averaged out in the structure that is given.", "Without a U, the gap in r²SCAN of a compound with moments on an open d shell can be several times too narrow.", "The ground state leaves out spin–orbit coupling, which is strong on Ru, and can change or remove the moments, and with them the order and any gap."]}}